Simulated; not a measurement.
{"formula": "CdZnSeS", "space_group": "P3m1", "property": "Bader charges", "method": {"name": "r²SCAN, with Bader's analysis of the density", "program": "our DFT code", "known_error": "In our tests on over 100 crystals, our DFT code's and VASP's mean charges of an element differed by 0.01 e in the median, and by about 0.3 e at most, in perchlorates, where our DFT code's match a calculation with all the electrons."}, "notes": ["A Bader charge is not an oxidation state: in a salt it's usually smaller, and in an alloy it also counts how the atoms share the space.", "Our own script averages the atoms' charges, and gives any maximum of the density on a bond between two like atoms of a non-metal or metalloid to those atoms.", "The remaining notes are on the crystal's structure and ground state.", "The gap in r²SCAN is typically 20 to 30% too narrow, by our tests."], "values": {"mean_charges_e": {"Cd": 0.91, "Zn": 0.88, "Se": -0.84, "S": -0.94}, "mean_basin_volumes_Å3": {"Cd": 20.5, "Zn": 14.7, "Se": 32.7, "S": 28.3}}, "structure": {"cell": {"a": 4.074, "c": 6.691}, "sites": [["Cd", "1a", 0, 0, 0], ["Zn", "1b", "1/3", "2/3", 0.4852], ["Se", "1a", 0, 0, 0.6043], ["S", "1b", "1/3", "2/3", 0.1374]], "relaxed_in": "r²SCAN", "starting_structure": "a calculated one from the Open Quantum Materials Database"}, "ground_state": {"method": "r²SCAN", "program": "our DFT code", "energy_above_hull_meV_per_atom": 41, "magnetic_order": "none"}, "run_times": {"this_property": ["Our DFT code, r²SCAN single point with Bader charges (4 atoms, 450 k-points): 8 s on 4 vCPUs (AMD EPYC)."]}}